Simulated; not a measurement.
{"formula": "Zn2GeSiN4", "space_group": "I-4", "property": "point defect", "of": {"defect": "Si vacancy"}, "method": {"name": "HSE06 supercell at one k-point, with the atoms held where r²SCAN left them after a search in PBEsol, and corrected for its size", "program": "VASP 6.6.1, with our DFT code for the band gap and the permittivities, and pydefect 0.10.1 for the correction", "known_error": "This sort of defect wasn't checked systematically, but donors' levels deeper than 0.1 eV were 0.3 eV from measured ones on average, and anion vacancies' 0.5 eV."}, "notes": ["Charges from +4 to −4 were calculated, in a supercell of 80 atoms whose images lie 9.6 Å apart. There, at one mean-value k-point, away from Γ, VASP relaxed 60 defect structures with PBEsol, and then, with r²SCAN, the best at each charge that the defect held. A relaxation stops, often at its first step in the second functional, once it is predicted to gain under 4 meV more in the first or 8 meV in the second, and that gain is counted. One that runs out of steps may have up to 50 meV left. The size correction (after Kumagai and Oba) uses a static permittivity of 9.5 to 9.8 by axis.", "The remaining notes are on the crystal's structure and ground state.", "The gap in r²SCAN is typically 20 to 30% too narrow, by our tests."], "caution": "Some of these results are doubtful; see the notes after them.", "values": {"host_band_gap_eV": 4.0, "stable_charges": [4, 2, 1, 0, -3, -4], "further_charges_may_be_stable": true, "transition_levels": [{"charges": "+4/+2", "above_valence_band_eV": 0.56, "below_conduction_band_eV": 3.44}, {"charges": "+2/+1", "above_valence_band_eV": 1.31, "below_conduction_band_eV": 2.69}, {"charges": "+1/0", "above_valence_band_eV": 2.01, "below_conduction_band_eV": 1.99}, {"charges": "0/-3", "above_valence_band_eV": null, "below_conduction_band_eV": null}, {"charges": "-3/-4", "above_valence_band_eV": null, "below_conduction_band_eV": null}]}, "structure": {"cell": {"a": 4.496, "c": 8.515}, "sites": [["Zn", "2a", 0, 0, 0], ["Zn", "2c", 0, 0.5, 0.25], ["Ge", "2b", 0, 0, 0.5], ["Si", "2d", 0, 0.5, 0.75], ["N", "8g", 0.2059, 0.2607, 0.6299]], "relaxed_in": "r²SCAN", "starting_structure": "a calculated one from the Open Quantum Materials Database"}, "ground_state": {"method": "r²SCAN", "program": "our DFT code", "energy_above_hull_meV_per_atom": 9, "magnetic_order": "none"}, "notes_on_the_results": {"notes": ["VASP then ran HSE06 on ten of the defect's structures and on the perfect cell, with the atoms held. Those are the states that were stable in r²SCAN or might become so, and the hybrid hasn't tested any other charge. The valence-band top is the perfect cell's highest level, moved by r²SCAN's step from its k-point to the true top, and the gap of 4.0 eV is HSE06's by our DFT code.", "A hybrid can put a charge's structures and spins in another order than r²SCAN does, and tends to favour bonds between anions. So any other one that r²SCAN had relaxed was to be repeated too, if by r²SCAN's differences of energy it would come within 0.2 eV of being stable in HSE06, or within 0.8 eV where it has more such bonds than r²SCAN's choice. That added two runs, at a charge of +4 and −1. For the charge of −1, a state with two more such bonds and one unpaired electron lies 0.59 eV below the first one that HSE06 ran, and takes its place. r²SCAN had put it about as low as its own choice.", "As the Fermi level rises through the gap, the defect's charge goes from +4 to +2, then +1, then 0, then −3, then −4. (+4/+2) lies 0.56 eV above the valence-band top and 3.44 eV below the conduction-band bottom. It takes more than one electron at once, but there the charge +3 lies 0.03 eV higher, so near that a negative U isn't shown. (+2/+1) lies 1.31 eV above the valence-band top and 2.69 eV below the conduction-band bottom. (+1/0) lies 2.01 eV above the valence-band top and 1.99 eV below the conduction-band bottom.", "At a charge of −4, its 4 nearest N (at first 1.75 Å away) move about 0.2 Å outwards. At a charge of −3, with one unpaired electron and 74% of the atoms' spin on one N, its 4 nearest N (at first 1.75 Å away) move about 0.2 Å outwards. At a charge of 0, one N atom nearby moves 1.9 Å, into the empty site, and then has 3 N at 1.48 to 1.52 Å. At a charge of +1, with one unpaired electron and 49% of the atoms' spin on one N, one N atom nearby moves 2.1 Å, into the empty site, and then has 3 N at 1.43 Å. At a charge of +2, one N atom nearby moves 2.3 Å, into the empty site, and then has 3 N at 1.37 Å. At a charge of +4, one N atom nearby moves 2.2 Å, into the empty site, and then has 3 N at 1.35 to 1.38 Å.", "At a charge of +4, HSE06 leaves a force of 1.4 eV/Å, net of any in the perfect cell, on an atom, so that state might gain up to some tenths of an eV by relaxing.", "At a charge of −2 or above, the vacancy's holes can bond the anions around it in many ways. So further starting structures brought those anions together, or moved one towards the empty site. The most promising new structures, if any, were also relaxed in r²SCAN, and count where it finds them clearly lower. A still lower one isn't ruled out. That near the conduction-band bottom, and at so high a charge, (−3/−4) may not lie in the gap at all, given the error of the correction for the cell's size.", "At a charge of 0, +1, +2 and +4 it has in effect become N on Si's site beside a vacancy of N. No barrier to that change was calculated, so a plain vacancy may persist, with other levels. Only the nearest neighbours are listed, so longer bonds may be left out.", "The study in r²SCAN has these doubts, which the hybrid hasn't tested. With the Fermi level at the conduction-band bottom, Ge on Si's site and a distant vacancy of Ge together may cost less, so there this vacancy may turn into such a pair.", "HSE06 often makes so wide a gap too narrow, by a few tenths of an eV or, in the widest, by over 2 eV, so levels may lie further from one edge or both than is given, and one just inside the true gap may be missed.", "Another form of this crystal is 4 meV per atom lower, so this one may be unstable to a distortion that this supercell can't hold.", "Separate calculations, on this crystal or similar ones, suggest that, at a charge of −2, −3 or −4, the vacancy may have a lower structure than this search found, in which an atom of another element has left its own site for the empty one. So the values that this is estimated to change most aren't given, and others may be off by some tenths of an eV. The other values and notes are for the structures that were found, which may persist behind a barrier that wasn't calculated."]}, "run_times": {"this_property": ["Our DFT code, r²SCAN single point (8 atoms, 5×5×5 k-mesh): 5 s on 4 vCPUs (AMD EPYC).", "Our DFT code, HSE06 single point with band energies (8 atoms, 75 k-points, bands at 3 k-points): 25 s on 16 vCPUs (AMD EPYC).", "Our DFT code, r²SCAN single point with band energies (8 atoms, 245 k-points, bands at 4 k-points): 7 s on 4 vCPUs (AMD EPYC).", "Our DFT code, r²SCAN DFPT Γ-point phonons, permittivity and Born charges with their ground state (8 atoms, 5×5×5 k-mesh, further k-points of its own for the field's response): 21 s on 16 vCPUs (Intel Xeon).", "pydefect, finite-size charge corrections, 75 runs: 2 to 6 s each on 4 vCPUs, summing to 3.1 min.", "Its runs, timed or not, include those on the perfect crystal, and the semilocal search for the defect's structures."]}}